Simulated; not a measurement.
{"formula": "InAlAs2", "space_group": "I-42d", "property": "point defect", "of": {"defect": "Al vacancy"}, "method": {"name": "HSE06 supercell at one k-point, with the atoms held where r²SCAN+rVV10 left them after a search in PBEsol, and corrected for its size", "program": "VASP 6.6.1, with our DFT code for the band gap and the permittivities, and pydefect 0.10.1 for the correction", "known_error": "This sort of defect wasn't checked systematically, but donors' levels deeper than 0.1 eV were 0.3 eV from measured ones on average, and anion vacancies' 0.5 eV."}, "notes": ["Charges from +1 to −3 were calculated, in a supercell of 48 atoms whose images lie 11.0 Å apart. There, at one mean-value k-point, away from Γ, VASP relaxed 25 defect structures with PBEsol, and then, with r²SCAN+rVV10, the best at each charge that the defect held. A relaxation stops, often at its first step in the second functional, once it is predicted to gain under 4 meV more in the first or 8 meV in the second, and that gain is counted. One that runs out of steps may have up to 50 meV left. The size correction (after Kumagai and Oba) uses a static permittivity of 12.2 to 12.3 by axis.", "At a charge of −1 or above, the vacancy's holes can bond the anions around it in many ways. So further starting structures brought those anions together, or moved one towards the empty site. The most promising new structures, if any, were also relaxed in r²SCAN+rVV10, and count where it finds them clearly lower. A still lower one isn't ruled out.", "The remaining notes are on the crystal's structure and ground state.", "The gap in r²SCAN+rVV10 is typically 20 to 30% too narrow, by our tests."], "caution": "Some of these results are doubtful; see the notes after them.", "structure": {"cell": {"a": 5.871, "c": 11.689}, "sites": [["In", "4a", 0, 0, 0], ["Al", "4b", 0, 0, 0.5], ["As", "8d", 0.2761, 0.25, 0.125]], "relaxed_in": "r²SCAN+rVV10", "starting_structure": "a calculated one from the Alexandria database"}, "values": {"host_band_gap_eV": 1.64, "stable_charges": [1, -2, -3], "further_charges_may_be_stable": true, "transition_levels": [{"charges": "+1/-2", "above_valence_band_eV": 0.95, "below_conduction_band_eV": 0.69}, {"charges": "-2/-3", "above_valence_band_eV": 1.17, "below_conduction_band_eV": 0.47}]}, "ground_state": {"method": "r²SCAN+rVV10", "program": "our DFT code", "energy_above_hull_meV_per_atom": 0, "magnetic_order": "none"}, "notes_on_the_results": {"notes": ["VASP then ran HSE06 on five of the defect's structures and on the perfect cell, with the atoms held. Those are the states that were stable in r²SCAN or might become so, and the hybrid hasn't tested any other charge. The valence-band top is the perfect cell's highest level, moved by r²SCAN's step from its k-point to the true top, and the gap of 1.6 eV is HSE06's by our DFT code.", "A hybrid can put a charge's structures and spins in another order than r²SCAN+rVV10 does, and tends to favour bonds between anions. So any other one that r²SCAN+rVV10 had relaxed was to be repeated too, if by r²SCAN+rVV10's differences of energy it would come within 0.2 eV of being stable in HSE06, or within 0.8 eV where it has more such bonds than r²SCAN+rVV10's choice. That added two runs, at a charge of −1, but none of them changes the stable states.", "As the Fermi level rises through the gap, the defect's charge goes from +1 to −2, then −3. (+1/−2) lies 0.95 eV above the valence-band top and 0.69 eV below the conduction-band bottom. It takes more than one electron at once (negative U), and there the charge 0 lies 0.33 eV higher and −1 lies 0.15 eV higher. (−2/−3) lies 1.17 eV above the valence-band top and 0.47 eV below the conduction-band bottom.", "Counting from the valence-band top, the study from r²SCAN+rVV10's energies, in the same gap, has (+1/−2) at 0.82 eV; (−2/−3) at 1.17 eV.", "At a charge of −3, its 4 nearest As (at first 2.45 Å away) move about 0.25 Å inwards. At a charge of −2, with one unpaired electron and 53% of the atoms' spin on two As, its 4 nearest As (at first 2.45 Å away) move about 0.25 Å inwards. At a charge of +1, one As atom nearby moves 2.3 Å, into the empty site, and then has 3 As at 2.49 Å.", "No charge more positive than +1 was calculated, though one was stable low in the gap for most such vacancies that we took further, so a level may be missing. At a charge of +1 it has in effect become As on Al's site beside a vacancy of As. No barrier to that change was calculated, so a plain vacancy may persist, with other levels. Only the nearest neighbours are listed, so longer bonds may be left out.", "The remaining notes are on the crystal's structure and ground state.", "An estimate puts this formula's other structure higher. It rests on a stored DFT result in our DFT code's r²SCAN, shifted by a fit to the scale of our DFT code's r²SCAN+rVV10. Only the shift depends on a structure that a learned potential relaxed."]}, "run_times": {"this_property": ["Our DFT code, r²SCAN single point, 2 runs (8 atoms): 7 s (75 k-points) and 9 s (200 k-points) on 4 vCPUs (AMD EPYC).", "Our DFT code, r²SCAN single point with band energies, 3 runs (8 atoms): from 5 s (5×5×5 k-mesh, bands at 4 k-points) to 12 s (75 k-points, bands at 49 k-points) on 4 vCPUs (AMD EPYC), summing to 26 s.", "Our DFT code, HSE06 single point with band energies (8 atoms, 75 k-points, bands at 3 k-points): 39 s on 16 vCPUs (AMD EPYC).", "Our DFT code, r²SCAN DFPT Γ-point phonons, permittivity and Born charges with their ground state (8 atoms, 147 k-points, 8×8×8 k-mesh for the density and further k-points of its own for the field's response): 49 s on 16 vCPUs (AMD EPYC).", "pydefect, finite-size charge corrections, 35 runs: 2 to 4 s each on 4 vCPUs, summing to 87 s.", "Its runs, timed or not, include those on the perfect crystal, and the semilocal search for the defect's structures."]}}